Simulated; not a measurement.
{"formula": "Sc4SeS3", "space_group": "Cmmm", "property": "phonon-limited electrical resistivity", "method": {"name": "Harmonic phonons and their coupling to the electrons by linear response in r²SCAN, without spin–orbit coupling, and then the Boltzmann equation, whose result our own script scales to the converged plasma energy", "program": "dft", "known_error": "In our tests it gave 0.35 to 1.6 times the measured resistivities of 37 compounds, and typically 0.85 times."}, "notes": ["Se and S are ordered here on sites with like surroundings, over which a real sample may mix them at random. The resistivity is the ordered model's. Scattering by disorder is left out, and can far outweigh the phonons', so the disordered alloy's may be many times higher.", "The mesh of phonons stands for a supercell 11 Å wide. The electrons' smearing of 0.4 eV, with which the phonons were calculated, can hide a weak charge-density wave. For the sums over the Fermi surface, the phonons and their coupling were interpolated onto a much denser mesh.", "The resistivity that is given without an axis is the inverse of the conductivity's mean over directions, the mean free path is a mean too, and the plasma energy a root mean square.", "In our tests on 20 superconductors, λ in r²SCAN was typically 1.5 times the value inferred from experiment."], "caution": "Some of these results are doubtful; see the notes after them.", "values": {"resistivity_300K_microohm_cm": 43, "resistivity_by_axis_300K_microohm_cm": {"a": 61, "b": 42, "c": 34}, "resistivity_rise_300K_percent_per_K": 0.37, "resistivity_77K_microohm_cm": 6.3, "resistivity_of_8nm_wire_along_best_of_three_axes_300K_microohm_cm": 46, "current_weighted_mean_free_path_300K_nm": 3.8, "drude_lifetime_300K_fs": 7.0, "electronic_thermal_conductivity_by_wiedemann_franz_300K_W_per_m_K": 17, "plasma_energy_eV": 4.0, "plasma_energy_by_axis_eV": {"a": 3.3, "b": 3.9, "c": 4.7}, "root_mean_square_fermi_speed_1e6_m_per_s": 0.5, "states_of_both_spins_at_fermi_level_per_eV_per_atom": 0.46, "electron_phonon_coupling_lambda": 0.53, "transport_electron_phonon_coupling": 0.64, "phonon_energy_below_which_half_of_the_transport_coupling_lies_meV": 18, "phonon_energy_below_which_half_of_the_resistivity_at_77K_lies_meV": 16}, "structure": {"cell": {"a": 7.48, "b": 10.549, "c": 3.724}, "sites": [["Sc", "4g", 0.2283, 0, 0], ["Sc", "4j", 0, 0.2384, 0.5], ["Se", "2c", 0.5, 0, 0.5], ["S", "2d", 0, 0, 0.5], ["S", "4e", 0.25, 0.25, 0]], "relaxed_in": "r²SCAN", "starting_structure": "a calculated one from the Alexandria database"}, "ground_state": {"method": "r²SCAN", "program": "dft", "energy_above_hull_meV_per_atom": 32, "magnetic_order": "none"}, "notes_on_the_results": {"notes": ["In μΩ cm, the resistivity is 1207 times the transport coupling, λ_tr, over the square of the plasma energy in eV, times 0.95 for how fully 300 K excites the phonons, and times 0.96 for the rest: the current favours the states that scatter least, and the bands change within kT of the Fermi level. The rise with temperature and the value at 77 K are by Ziman's formula, which at 77 K lay 10 to 80% above the full Boltzmann equation in our tests.", "The wire is a square one along c, the best of three directions at right angles, whose walls scatter every electron diffusely. Wires in other directions may differ: in our two tests on cubic metals, they gave up to 7% more in NiAl, and about twice as much in ReO₃.", "The mean free path isn't scaled to the converged plasma energy, and its convergence with the mesh for the Fermi surface wasn't checked. With an eighth of the points on the mesh for the Fermi surface, the resistivity comes out 2% lower, and changes by up to 3% along single directions, and the wire's differs by 2%. The full mesh's density of states is within 3% of the converged one. The phonons' own mesh wasn't refined. At q = (0, 0, 0.5), q = (0, 1, 0.5) and q = (0.5, 0.5, 0.5) in the reciprocal axes of the cell that is given, where a distortion would double the primitive cell, the phonons are merely interpolated, so an instability there could be missed.", "The remaining notes are on the crystal's structure and ground state.", "Another structure of this formula, one built by analogy with a form of Y₄SeS₃, in space group P6_3/mmc, lies 21 meV per atom below the crystal."]}, "run_times": {"this_property": ["r²SCAN single point, 2 runs (8 atoms): 7 s (54 k-points) and 17 s (600 k-points) on 4 vCPUs (AMD EPYC).", "r²SCAN relaxation (8 atoms, 250 k-points, 2 steps): 8 s on 16 vCPUs (AMD EPYC).", "r²SCAN DFPT electron–phonon coupling with its ground state, Boltzmann resistivity and Eliashberg equations (8 atoms, 324 k-points, 12-point q-mesh, 6,144-point fine k- and q-mesh): 10 min on 60 vCPUs (AMD EPYC).", "Together these used 10 vCPU-hours."]}}